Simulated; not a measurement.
{"what": "The passage of one Sb atom through monolayer h-BN with a six-atom hole (one ring) whose 6 rim atoms each carry one H.", "series": ["Metals through monolayer h-BN with a six-atom hole (one ring) whose 6 rim atoms each carry one H (the metal changes)", "Sb through openings in monolayer h-BN (the opening changes)", "Sb through sheets with a six-atom hole (one ring) whose 6 rim atoms each carry one H (the sheet changes)"], "method": "Plane-wave PAW DFT in our DFT code, with a smooth cutoff about 510 eV, Gaussian smearing of 0.01 eV, a dipole correction and a search for lower electronic states at each minimum and top. Structures, and every value that names no other method, are from r²SCAN+rVV10 on Γ alone, at its own lattice constant. The values of HSE06+rVV10, rev-vdW-DF2, RPBE are single points at those structures, and not their own minima or saddles. HSE06's rVV10 has our DFT code's own fitted damping. RPBE has no dispersion. The periodic cell is neutral, with one guest, and the sheet free-standing, with no substrate, metal film or field. Energies are static, with no zero-point or thermal terms, and with collinear spin and no spin–orbit coupling.", "search": "The learned potential PET-MAD-S 1.6 proposed the structures: it dropped the atom on up to ten spots of each face (or of one, where they're alike) and put it at 16 random places in the sheet, all within 3.5 Å of the defect's middle, and relaxed 6 ways through, of which 3 had their minima relaxed in DFT. The minima and tops given here were then relaxed in r²SCAN+rVV10, with every atom free and the cell fixed, the tops by a climbing elastic band. The atom was also dropped into the widest channel in r²SCAN+rVV10 itself. The path is the lowest over all those hops, which may be joined through copies by symmetry. Hops that looked far lower than the highest weren't climbed. No path was tried on which the atom stays behind in place of one of the sheet's, so a lower route may exist.", "lab_check": "The barriers are unchecked, as we found no measured one for a metal's passage through a known opening. Against related measurements, mostly on supported sheets or bulk crystals, r²SCAN+rVV10 missed two of our marks. Taking a top under the free atom's energy plus 0.3 eV as passable, it gave 4 of 5 reported outcomes (3 of them inferred with DFT's help), but not the only one that was blocked, Au at bilayer silica. For K on graphene it gave a binding 46% (0.46 eV) stronger, and a height just over 7% lower, than those on graphite, against marks of 25% and 7%. It met our marks on 6 bond lengths in graphene's holes (1.2% off on average; 4 are EXAFS fits of N-doped carbon powders) and on adatoms' sites and magnetism (5 of 6 right, but not Co's site).", "known_errors": "The search can miss a lower path or minimum. A second one, with other random starts and twice the effort, moved 5 of 58 random cases' barriers by over 0.1 eV: one down by 0.4 eV (53%), and four up by 8 to 14%. Another learned potential led DFT to a barrier over 0.1 eV lower in 2 of 27 (by 4 to 5%), and to such a deeper minimum in 1 of 28 (by 7% of its binding). Cells about twice as large moved 10 barriers by 0.05 eV on average (1.5% of their mean, but 45% of the smallest), and their binding energies by up to 7%, though the cases that depend most on the k-mesh weren't among them. In 4 cases VASP, on the same structures, differed by up to 0.02 eV in the barrier (at most 8%) and up to 0.13 eV in the binding energy (29% of that one).", "definitions": "A minimum counts if the guest has pulled none of the sheet's atoms from its place and lies within 4.3 Å of the defect's axis, or else only where no other was found. A landing is the lowest such one that an atom dropped from that side relaxed into, which can lie within the sheet, or at which the proposed paths stopped at over 0.5 Å from the middle on that side, if the way from there has the same top. A barrier is the path's top over that landing, so it leaves out the energy to get away again afterwards. The binding energy is the free atom's and the empty sheet's, less that of the deepest minimum that counts, which needn't lie on the path. A height is over the sheet's middle plane, as that lies about the atom. The solid metal is rhombohedral Sb.", "empty_sheet": {"cell": "B33N33H6", "unstrained_lattice_constant_A": 2.499, "faces_are_alike": true, "widest_straight_channel_radius_to_the_nuclei_A": 1.73, "buckling_A": 0.03, "cell_moment_muB": {"r²SCAN+rVV10": 0.0, "HSE06+rVV10": 0.0, "rev-vdW-DF2": 0.0, "RPBE": 0.0}, "highest_filled_and_lowest_empty_level_from_the_upper_vacuum_eV": {"r²SCAN+rVV10": [-6.09, -1.19], "HSE06+rVV10": [-6.64, -1.07]}, "about": "This is the lowest form that was found from starts near the plain cut. One whose atoms have hopped to other sites could be lower.", "largest_move_as_the_opening_relaxed_A": 0.18}, "free_atom_moment_muB": {"r²SCAN+rVV10": 3.0, "HSE06+rVV10": 3.0, "rev-vdW-DF2": 3.0, "RPBE": 3.0}, "outcome": "In r²SCAN+rVV10 the cell's moment is 3 μB at the upper landing and 1 at the top, so the barrier assumes that the spin changes freely on the way.", "energies": {"barrier_from_above_eV": {"r²SCAN+rVV10": 1.89, "HSE06+rVV10": 1.85, "rev-vdW-DF2": 1.58, "RPBE": 1.83}, "binding_energy_eV": {"r²SCAN+rVV10": 0.2, "HSE06+rVV10": 0.2, "rev-vdW-DF2": 0.2, "RPBE": -0.11}, "top_over_the_free_atom_eV": {"r²SCAN+rVV10": 1.69, "HSE06+rVV10": 1.65, "rev-vdW-DF2": 1.38, "RPBE": 1.94}, "deepest_minimum_over_the_solid_metal_eV": {"r²SCAN+rVV10": 2.59}, "top_over_the_solid_metal_eV": {"r²SCAN+rVV10": 4.48}, "deepest_minimum_over_an_adatom_on_the_perfect_sheet_eV": {"r²SCAN+rVV10": -0.04, "HSE06+rVV10": -0.03, "rev-vdW-DF2": -0.03, "RPBE": 0.0}, "top_over_an_adatom_on_the_perfect_sheet_eV": {"r²SCAN+rVV10": 1.85, "HSE06+rVV10": 1.83, "rev-vdW-DF2": 1.55, "RPBE": 1.83}}, "agreement": {"barrier_from_above": "The 4 functionals span 0.31 eV (16% of r²SCAN+rVV10's value), and agree on the sign.", "binding_energy": "The 4 functionals span 0.31 eV (155% of r²SCAN+rVV10's value), and differ in sign.", "top_over_the_free_atom": "The 4 functionals span 0.56 eV (33% of r²SCAN+rVV10's value), and agree on the sign."}, "rates": {"about": "log₁₀ of the passages a second of an atom at the upper landing, by Arrhenius's law with an assumed, and not calculated, attempt frequency of 10¹³ per second. It leaves out getting away on the far side, and the atom's leaving by easier ways.", "at_100_C": {"r²SCAN+rVV10": -12.5, "HSE06+rVV10": -12.0, "rev-vdW-DF2": -8.3, "RPBE": -11.7, "spread_in_decades": 4.2}, "at_400_C": {"r²SCAN+rVV10": -1.2, "HSE06+rVV10": -0.9, "rev-vdW-DF2": 1.2, "RPBE": -0.7, "spread_in_decades": 2.3}}, "landing_from_above": {"height_A": 2.86, "nearest_neighbours_A": {"H": [3.46, 3.46, 3.46, 3.47, 3.47, 3.48], "N": [4.1, 4.11], "B": [4.11, 4.12, 4.12]}, "guest_hirshfeld_moment_muB": 2.79, "guest_bader_charge_e": 0.04, "largest_move_of_a_sheet_atom_A": 0.18, "cell_moment_muB": {"r²SCAN+rVV10": 3.0, "HSE06+rVV10": 3.0, "rev-vdW-DF2": 3.0, "RPBE": 3.0}, "highest_filled_and_lowest_empty_level_from_the_upper_vacuum_eV": {"r²SCAN+rVV10": [-5.77, -3.13], "HSE06+rVV10": [-6.1, -3.1]}}, "top_of_the_path": {"height_A": 0.91, "nearest_neighbours_A": {"B": [2.31]}, "guest_hirshfeld_moment_muB": 0.78, "guest_bader_charge_e": 0.33, "largest_move_of_a_sheet_atom_A": 1.84, "cell_moment_muB": {"r²SCAN+rVV10": 1.0, "HSE06+rVV10": 1.0, "rev-vdW-DF2": 1.0, "RPBE": 1.0}, "highest_filled_and_lowest_empty_level_from_the_upper_vacuum_eV": {"r²SCAN+rVV10": [-4.59, -3.28], "HSE06+rVV10": [-5.04, -3.16]}, "energy_of_bending_the_sheet_alone_eV": 2.7}, "lower_minimum_with_an_atom_of_the_sheet_out_of_its_place": {"under_the_deepest_that_counts_eV": 0.18, "height_A": -1.97, "from_the_axis_A": 1.23, "nearest_neighbours_A": {"H": [1.72], "B": [2.31]}, "sheet_bonds_opened": ["B–H from 1.20 to 2.88 Å"]}, "path": {"about": "From above to below, in r²SCAN+rVV10. Energies count from the landing from above, and the images' include the smearing's entropy.", "steps": [{"minimum_eV": 0.0, "height_A": 2.86, "nearest_neighbours_A": {"H": [3.46, 3.46, 3.46, 3.47, 3.47, 3.48], "N": [4.1, 4.11], "B": [4.11, 4.12, 4.12]}}, {"hop": "climbed", "top_eV": 0.64, "images_height_A": [2.86, 2.88, 3.12, 3.45, 2.62, 2.34], "images_eV": [0.0, 0.01, 0.02, 0.05, 0.64, 0.45], "images_cell_moment_muB": [3.0, 3.0, 3.0, 3.0, 1.0, 1.0]}, {"minimum_eV": 0.45, "height_A": 2.34, "nearest_neighbours_A": {"N": [2.3], "B": [2.46]}}, {"hop": "not climbed, as it looked far lower than the highest"}, {"minimum_eV": 0.56, "height_A": 2.27, "nearest_neighbours_A": {"N": [2.33]}}, {"hop": "climbed", "top_eV": 1.89, "images_height_A": [2.27, 2.09, 1.41, 0.91, 1.24, 1.31, 0.32, -1.02, -1.3], "images_eV": [0.56, 0.63, 1.15, 1.89, 1.47, 1.59, 1.76, 1.48, 1.35], "images_cell_moment_muB": [1.0, 1.0, 1.0, 1.0, 1.0, 1.0, 1.0, 1.0, 1.0], "its_dips_relaxed": [{"minimum_eV": 1.46, "height_A": 1.3, "nearest_neighbours_A": {"N": [2.26], "B": [2.44]}}]}, {"minimum_eV": 1.35, "height_A": -1.3, "nearest_neighbours_A": {"N": [2.28], "B": [2.38]}}, {"hop": "climbed", "top_eV": 1.59, "images_height_A": [-1.3, -1.59, -2.02, -2.23, -2.32, -2.27], "images_eV": [1.35, 1.59, 1.07, 0.75, 0.59, 0.56], "images_cell_moment_muB": [1.0, 1.0, 1.0, 1.0, 1.0, 1.0]}, {"minimum_eV": 0.56, "height_A": -2.27, "nearest_neighbours_A": {"N": [2.33]}}, {"hop": "climbed", "top_eV": 0.64, "images_height_A": [-2.27, -3.05, -3.1, -2.92, -2.91, -3.18, -3.48, -2.61, -2.34], "images_eV": [0.56, 0.09, 0.02, 0.0, 0.0, 0.02, 0.05, 0.64, 0.45], "images_cell_moment_muB": [1.0, 3.0, 3.0, 3.0, 3.0, 3.0, 3.0, 1.0, 1.0], "its_dips_relaxed": [{"minimum_eV": 0.0, "height_A": -2.86, "nearest_neighbours_A": {"H": [3.45, 3.45, 3.46, 3.46, 3.47, 3.48], "N": [4.08], "B": [4.09, 4.11, 4.13]}}]}, {"minimum_eV": 0.45, "height_A": -2.34, "nearest_neighbours_A": {"N": [2.3], "B": [2.46]}}, {"hop": "a copy of another by symmetry", "top_eV": 0.64, "images_height_A": [-2.34, -2.62, -3.45, -3.12, -2.88, -2.86], "images_eV": [0.45, 0.64, 0.05, 0.02, 0.01, 0.0], "images_cell_moment_muB": [1.0, 1.0, 3.0, 3.0, 3.0, 3.0]}, {"minimum_eV": 0.0, "height_A": -2.86, "nearest_neighbours_A": {"H": [3.46, 3.46, 3.46, 3.47, 3.47, 3.48], "N": [4.1, 4.11], "B": [4.11, 4.12, 4.12]}}], "crosses_this_far_from_the_axis_A": 0.8}, "structures": {"about": "Cartesian positions in Å, from r²SCAN+rVV10, of the guest and of 24 of the sheet's atoms about its way.", "cell": [[14.996, 0.0, 0.0], [-7.498, 12.987, 0.0], [0.0, 0.0, 14.0]], "empty": ["B -1.25 3.62 0.00", "N 0.00 2.95 0.00", "B 2.51 -2.89 0.01", "N 2.56 -1.48 0.01", "B 2.53 1.46 0.01", "N 3.75 0.73 0.01", "B 1.25 3.62 0.00", "N 2.51 2.89 0.01", "B 3.76 -0.72 0.01", "N -3.75 0.73 -0.01", "B -2.51 -2.89 -0.01", "N -1.25 -3.62 -0.01", "B -3.76 -0.72 -0.01", "N -2.56 -1.48 -0.02", "B -2.53 1.46 -0.01", "N -2.51 2.89 0.00", "B 0.00 -2.92 0.00", "N 1.25 -3.62 0.00", "H 0.00 -1.73 -0.01", "H -1.69 -0.97 -0.02", "H -1.50 0.86 -0.01", "H 0.00 1.95 0.01", "H 1.50 0.86 0.01", "H 1.69 -0.97 0.02"], "landing_from_above": ["Sb 0.00 -0.01 2.82", "B -1.25 3.62 -0.02", "N 0.00 2.95 -0.04", "B 2.51 -2.89 -0.02", "N 2.56 -1.48 -0.04", "B 2.53 1.46 -0.08", "N 3.75 0.73 -0.03", "B 1.25 3.62 -0.02", "N 2.51 2.89 -0.03", "B 3.76 -0.72 -0.02", "N -3.75 0.73 -0.03", "B -2.51 -2.89 -0.02", "N -1.25 -3.62 -0.03", "B -3.76 -0.72 -0.02", "N -2.56 -1.48 -0.04", "B -2.53 1.46 -0.08", "N -2.51 2.89 -0.03", "B 0.00 -2.92 -0.08", "N 1.25 -3.62 -0.03", "H 0.00 -1.73 -0.18", "H -1.68 -0.97 -0.06", "H -1.50 0.87 -0.17", "H 0.00 1.95 -0.06", "H 1.50 0.87 -0.17", "H 1.69 -0.97 -0.06"], "top_of_the_path": ["Sb -0.20 -0.96 0.78", "B -1.26 3.63 -0.17", "N -0.01 2.96 -0.12", "B 2.48 -2.92 0.33", "N 2.52 -1.48 0.71", "B 2.53 1.48 0.23", "N 3.75 0.74 0.38", "B 1.24 3.62 0.02", "N 2.50 2.90 0.14", "B 3.75 -0.71 0.45", "N -3.78 0.75 -0.33", "B -2.50 -2.92 -0.28", "N -1.27 -3.61 -0.30", "B -3.77 -0.70 -0.27", "N -2.54 -1.46 -0.42", "B -2.57 1.50 -0.49", "N -2.52 2.91 -0.27", "B 0.04 -2.85 -0.52", "N 1.27 -3.59 0.04", "H 0.20 -2.48 -1.67", "H -1.89 -1.08 -1.10", "H -1.57 0.94 -0.84", "H -0.01 1.95 -0.14", "H 1.51 0.86 0.16", "H 2.15 -1.28 1.64"]}, "run_times": ["relaxation with r²SCAN+rVV10 in our DFT code (2 atoms): 4 s on 8 vCPUs (AMD EPYC).", "starting structures, relaxed by the learned potential PET-MAD-S 1.6 (72 atoms): 82 s on 4 vCPUs (AMD EPYC).", "r²SCAN+rVV10 relaxations in our DFT code, with searches for lower electronic states, 26 runs (72 to 73 atoms): 30 to 329 s each on 16 vCPUs (AMD EPYC, Intel Xeon).", "a search for resting places and paths, by the learned potential PET-MAD-S 1.6 (73 atoms): 1,726 s on 8 vCPUs (Intel Xeon).", "r²SCAN+rVV10 climbing elastic band in our DFT code, with a search for lower electronic states at its top, 16 runs (73 atoms): 445 to 1,525 s each on 16 vCPUs (AMD EPYC, Intel Xeon).", "single points in our DFT code, with searches for lower electronic states, by r²SCAN+rVV10, rev-vdW-DF2, RPBE, 4 runs (1 to 73 atoms): 46 to 114 s each on 16 vCPUs (AMD EPYC).", "HSE06+rVV10 single point in our DFT code, started from r²SCAN+rVV10's, with searches for lower electronic states, 3 runs (72 to 73 atoms): 16 to 22 s each on one H200.", "single points in our DFT code, with searches for lower electronic states, by r²SCAN+rVV10 (72 atoms): 24 s on 16 vCPUs (Intel Xeon).", "HSE06+rVV10 single point in our DFT code, started from r²SCAN+rVV10's, with searches for lower electronic states (1 atoms): 23 s on one H100.", "r²SCAN+rVV10 relaxation of the solid metal in our DFT code (2 atoms): 12 s on 8 vCPUs (AMD EPYC)."]}